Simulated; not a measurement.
{"formula": "Cu2PtF6", "space_group": "C2/c", "property": "relaxed structure and formation energy", "method": {"name": "r²SCAN+U+rVV10 (U = 3 eV on Cu)", "program": "dft", "known_error": "On oxides, oxysalts and halides of mono- and divalent Cu in our tests, each left out of the fit of its elements' energies, it missed measured formation enthalpies by 0.02 eV per atom on average. Its competing phases and elements may have used one too. Put on one zero, their energies agreed within 0.13 meV per atom in nine of ten, but about one magnetic run in fifty ended in another state."}, "notes": ["A learned potential took the relaxation's first steps, and DFT finished it. No distortion of lower symmetry was looked for, except any that an order of spins or orbitals brings, so the crystal may be unstable against one.", "The values with spin–orbit coupling rest on a further run, with no atom moved and the spins started along c. All the others leave it out.", "The hull is built from a list of measured and predicted phases of these elements, in the same method. Most of those were relaxed by a learned potential and then loosely by DFT, which in a few left the potential's cell as it was.", "The energies of the metals with a U, and of O₂, F₂ and Cl₂, each have a shift that is fitted to measured formation enthalpies.", "The states at the Fermi level are averaged over about 0.1 eV.", "A label such as F1 counts that element's sites, in the structure's order.", "The formation energy is relative to Cu's fitted energy, fcc Pt and F₂'s fitted energy.", "Our list of phases has no other structure of this formula, so none was compared.", "r²SCAN+U+rVV10 can choose the wrong magnetic order, or give one to a crystal that really has none."], "caution": "Some of these results are doubtful; see the notes after them.", "structure": {"cell": {"a": 10.142, "b": 8.119, "c": 5.495, "beta": 102.52}, "sites": [["Cu", "8f", 0.1311, 0.1497, 0.1199], ["Pt", "4e", 0, 0.5192, 0.25], ["F", "8f", 0.138, 0.3467, 0.3218], ["F", "8f", 0.137, 0.3023, 0.8345], ["F", "8f", 0.1176, 0.0368, 0.4166]], "relaxed_in": "r²SCAN+U+rVV10 (U = 3 eV on Cu)", "before_relaxation": {"source": "a calculated one from the Alexandria database", "space_group": "C2/c", "cell": {"a": 11.052, "b": 8.271, "c": 5.563, "beta": 105.74}, "sites": [["Cu", "8f", 0.1359, 0.1533, 0.1075], ["Pt", "4e", 0, 0.5069, 0.25], ["F", "8f", 0.1291, 0.3326, 0.3336], ["F", "8f", 0.1307, 0.3175, 0.839], ["F", "8f", 0.1356, 0.0089, 0.3704]]}}, "values": {"formation_energy_eV_per_atom": -1.569, "energy_above_hull_meV_per_atom": 114, "band_gap_eV": 0.0, "states_at_fermi_level_per_eV_per_atom": 0.27, "unenhanced_sommerfeld_coefficient_mJ_per_K2_per_mol_of_atoms": 0.64, "density_g_per_cm3": 6.56, "volume_Å3_per_atom": 12.27, "magnetic_order": "ferromagnetic", "kind_of_order_is_decided_in_this_method": false, "net_moment_μB_per_formula_unit": 1.67, "formation_energy_with_spin_orbit_eV_per_atom": -1.573, "band_gap_with_spin_orbit_eV": 0.0, "states_at_fermi_level_with_spin_orbit_per_eV_per_atom": 0.27, "dimensions_of_bonding": 3, "is_polar": false, "nearest_neighbours_Å": {"Cu–F": 1.87, "Pt–F": 1.96}, "neighbours": {"Cu": "6 F (4 at 1.87 to 2.01, 1 at 2.34 and 1 at 2.65 Å)", "Pt": "4 F (2 at 1.96 and 2 at 1.99 Å) and 2 Pt at 2.77 Å [PtF₄ square]", "F1": "1 Cu at 1.94 Å and 1 Pt at 1.96 Å (Cu–F–Pt 123°)", "F2": "1 Pt at 1.99 Å and 2 Cu at 2.01 and 2.34 Å", "F3": "3 Cu (1 at 1.87, 1 at 1.90 and 1 at 2.65 Å, the nearest two 153° apart)"}, "shortest_distances_of_other_pairs_Å": {"Cu–Cu": 3.28, "Cu–Pt": 3.42}, "lowest_mixture_of_other_formulas": [{"formula": "CuF2", "space_group": "P2_1/c", "share_of_atoms": 0.5, "formation_energy_eV_per_atom": -1.88, "structure_is_from": "the Materials Project"}, {"formula": "CuPtF6", "space_group": "P-1", "share_of_atoms": 0.444, "formation_energy_eV_per_atom": -1.67, "structure_is_from": "the Materials Project"}, {"formula": "Pt", "share_of_atoms": 0.056}], "energy_above_that_mixture_meV_per_atom": 114}, "notes_on_the_results": {"notes": ["The crystal's relaxation moved far from the starting structure.", "Through its 6 F, Cu shares edges with 3 Cu, and corners with 2 Cu (Cu–F–Cu 153°) and 3 Pt. Through its 4 F, Pt shares corners with 6 Cu.", "The magnetic order is undecided, since the lowest states are too close to rank with confidence.", "Occupations of the d shells' natural orbitals, out of 1 for each spin, with U = 3 eV on Cu: Cu, majority 1.00 × 3, 0.99 × 2 and minority 1.00 × 2, 0.99, 0.98, 0.33.", "The electrons with a U may settle in several states, and this is the lowest that a search found in this cell.", "It has no gap, as the valence and conduction bands overlap, by at least 0.67 eV.", "With spin–orbit coupling it has no gap, as the valence and conduction bands, of both spins together, overlap by at least 0.11 eV. Without it there is none, as they overlap by at least 0.17 eV. The two overlaps come from different k-points, so a change in them needn't all be the coupling's.", "The crystal comes out as a metal with its U, which suits insulators: a U favours moments, and an order of charges or orbitals that would open a gap can be missed."]}, "run_times": {"relaxation_and_ground_state": ["The learned potential PET-MAD, first guess at the structure, which DFT may not use (18 atoms): 15 s on 4 vCPUs (AMD EPYC).", "r²SCAN+U+rVV10 single point, 23 runs: from 10 s (18 atoms, 48 k-points, spin-polarised) to 78 s (18 atoms, 432 k-points, spin-polarised) on 16 vCPUs, summing to 9.0 min.", "r²SCAN+U+rVV10 single point, 2 runs (18 atoms, 30 k-points, spin-polarised, light settings): 11 to 17 s each on 4 vCPUs (AMD EPYC).", "r²SCAN+U+rVV10 search for the lowest filling of the orbitals, 2 runs (18 atoms, 12 k-points, spin-polarised, light settings): 14 s to 2.0 min each on 4 vCPUs (AMD EPYC).", "r²SCAN+U+rVV10 relaxation, 5 runs (spin-polarised): from 64 s (18 atoms, 448 k-points, 4 steps) to 2.2 min (36 atoms, 216 k-points, 4 steps) on 16 vCPUs (AMD EPYC), summing to 7.2 min.", "r²SCAN+U+rVV10 single point with band energies, 3 runs (18 atoms, 432 k-points, spin-polarised): from 41 s (bands at 53 k-points) to 60 s (bands at 297 k-points) on 16 vCPUs (AMD EPYC), summing to 2.4 min.", "r²SCAN+U+rVV10 single point with density of states (18 atoms, 90 k-points, 720-point k-mesh for the density of states, spin-polarised): 29 s on 16 vCPUs (AMD EPYC).", "r²SCAN+U+rVV10+SOC single point with density of states (18 atoms, 90 k-points, 720-point k-mesh for the density of states): 9.5 min on 16 vCPUs (AMD EPYC).", "r²SCAN+U+rVV10+SOC single point with band energies (18 atoms, 90 k-points, bands at 18 k-points): 2.7 min on 16 vCPUs (AMD EPYC).", "Together these used 8.5 vCPU-hours."]}}